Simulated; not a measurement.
{"formula": "Ba2InSbSe5", "space_group": "Cmc2_1", "property": "spin–orbit splittings at the band edges", "method": {"name": "r²SCAN with spin–orbit coupling", "program": "dft", "known_error": "In our tests on 11 semiconductors with no atom heavier than tellurium, r²SCAN's split-off energies were typically 5% under the measured ones (in Carrier and Wei, arXiv:cond-mat/0403409), while its gaps are usually too narrow, and its spin splittings have had only one test against measurement (Sakano et al., arXiv:1205.3005)."}, "notes": ["The bands, and so the gap, were made self-consistent with spin–orbit coupling, with no atom moved.", "Coordinates of k are in the reciprocal axes of the conventional cell.", "The remaining notes are on the crystal's structure and ground state.", "Without spin–orbit coupling, a narrow gap in r²SCAN+rVV10 of a compound of Sb, Te, Hg or Tl can be too wide as well as too narrow."], "structure": {"cell": {"a": 4.304, "b": 19.022, "c": 13.157}, "sites": [["Ba", "4a", 0, 0.1134, 0], ["Ba", "4a", 0, 0.1297, 0.3788], ["In", "4a", 0, 0.4393, 0.2418], ["Sb", "4a", 0, 0.218, 0.6658], ["Se", "4a", 0, 0.0439, 0.6306], ["Se", "4a", 0, 0.2836, 0.0252], ["Se", "4a", 0, 0.3104, 0.3213], ["Se", "4a", 0, 0.3545, 0.687], ["Se", "4a", 0, 0.4963, 0.9121]], "relaxed_in": "r²SCAN+rVV10", "starting_structure": "a measured one from the Crystallography Open Database"}, "values": {"r²SCAN_gap_without_the_coupling_eV": 1.14, "r²SCAN_gap_with_the_coupling_eV": 1.12, "valence_top_at": "near k = (0.26, 0.99, 0)", "conduction_bottom_at": "Γ", "valence_spin_splitting_meV": 15, "conduction_spin_splitting_meV": 0, "conduction_spin_splitting_coefficient_α_eV_Å": 0.17}, "measured": ["Measured: band gap 1.92 eV (powder).", "Measured: optical gap 1.92 eV (at an unstated temperature)."], "ground_state": {"method": "r²SCAN+rVV10", "program": "dft", "energy_above_hull_meV_per_atom": 0, "magnetic_order": "none"}, "notes_on_the_results": {"notes": ["Without the coupling, neither edge is a threefold level that lies clear of the other bands, so no split-off energy is given.", "Spins at the valence edge: the band's two branches lie 15 meV apart, with their spins roughly along [1 −3 0]. The edge is a valley away from the k-points at which time reversal makes them meet, so it has no linear coefficient. Of such points the band comes nearest to the edge at the zone-boundary point k = (0.5, 0.5, 0.5), 388 meV lower, near which its branches part by 2αk, with α of 0.42 eV Å along [0 0 1] and next to nothing across it.", "Spins at the conduction edge: the band's two branches lie within 1 meV of each other. Near Γ they part by 2αk, with a linear coefficient α of 0.17 eV Å along [1 0 0] and next to nothing across it. The spins keep mostly to one axis, along [0 1 0]. Their component along it makes up 97% of their squared length, with each direction of k weighted by its splitting squared. Rashba's pattern makes up 67% of the spins' squared length, with the same weights."]}, "run_times": {"this_property": ["r²SCAN single point, 2 runs (18 atoms): 50 s (20 k-points) and 2.4 min (80 k-points) on 4 vCPUs (Intel Xeon).", "r²SCAN single point with band energies, 2 runs (18 atoms, 20 k-points): 12 s (bands at 21 k-points) and 18 s (bands at 49 k-points) on 16 vCPUs (AMD EPYC).", "r²SCAN single point with band energies (18 atoms, 20 k-points, bands at 17 k-points): 2.0 min on 4 vCPUs (Intel Xeon).", "r²SCAN+SOC single point with band energies (18 atoms, 20 k-points, with a search for the band edges over many further k-points): 2.9 min on 16 vCPUs (AMD EPYC).", "Together these used 75 vCPU-minutes."]}}